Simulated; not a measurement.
{"formula": "AlF3", "space_group": "P4/mbm", "property": "surface energy and band edges", "of": {"face": "(1 1 0)", "termination": "2 F (out of 3 F), with F (out of 3 F) at 1.16 Å and Al2F2 at 1.67 Å beneath it as cut"}, "method": {"name": "r²SCAN on a slab, with HSE06 for the band edges that are marked so", "program": "dft", "known_error": "In our tests on ten faces, ionisation energies were on average 0.4 eV off in HSE06 and 0.8 in r²SCAN, and up to 1.1 and 1.7 too low (MgO), and seven faces' affinities 0.3 and 0.4 eV off on average, and up to 0.9 and 1.2; the surface energy is untested."}, "notes": ["The band edges are the crystal's own, and leave out the face's states in the gap.", "The cut isn't flat, but goes round some atoms.", "The cut breaks 6.8 Al–F (1.81 Å) bonds per nm², for the two new faces together.", "The slab is bare and stoichiometric. A learned potential (PET-OMat) chose its cut and starting positions, from which r²SCAN relaxed it, with its middle held. A reconstruction may have been missed.", "The remaining notes are on the crystal's structure and ground state.", "The gap of a halide in r²SCAN is typically 25 to 35% too narrow, by our tests."], "caution": "Some of these results are doubtful; see the notes after them.", "structure": {"cell": {"a": 11.488, "c": 3.597}, "sites": [["Al", "2c", 0, 0.5, 0.5], ["Al", "8j", 0.0759, 0.208, 0.5], ["F", "2d", 0, 0.5, 0], ["F", "4h", 0.2845, 0.7845, 0.5], ["F", "8i", 0.0773, 0.2085, 0], ["F", "8j", 0.0002, 0.3446, 0.5], ["F", "8j", 0.0671, 0.8588, 0.5]], "relaxed_in": "r²SCAN", "starting_structure": "a calculated one from the Materials Project", "slab": {"atoms": 120, "thickness_A": 24.4, "surface_cell": {"a": 3.6, "b": 16.25, "gamma": 90.0}}}, "values": {"surface_energy_J_per_m2": 1.1, "ionisation_energy_eV": 13.21, "electron_affinity_eV": 4.53, "ionisation_energy_hse06_eV": 14.39, "electron_affinity_hse06_eV": 4.29, "gap_at_face_eV": 4.43, "filled_surface_states_above_valence_top_eV": 3.86, "empty_surface_states_below_conduction_bottom_eV": 0.39, "tensile_surface_stress_averaged_over_directions_N_per_m": 0.9, "outer_atoms_move_out_from_slab_middle_A": {"F": 0.05}}, "ground_state": {"method": "r²SCAN", "program": "dft", "energy_above_hull_meV_per_atom": 15, "magnetic_order": "none"}, "notes_on_the_results": {"notes": ["The gap is wider than any in our tests, so the band edges may be off by more than in those.", "The remaining notes are on the crystal's structure and ground state.", "The crystal lies 15 meV per atom above another structure of this formula, a measured one (COD 1000467) in space group R-3c."]}, "run_times": {"this_property": ["The learned potential PET-OMat, first guess at the structure, which DFT may not use (40 atoms): 9 s on 4 vCPUs (AMD EPYC).", "The learned potential PET-OMat, screening and relaxations of candidate slabs, 5 runs: from 1.8 min to 6.6 min (both of those: at most 128 atoms, 1 face) on 16 vCPUs, summing to 23 min.", "r²SCAN relaxation in a fixed cell, 6 runs (cell with vacuum): from 22 s (80 atoms, 5 k-points, 7 steps) to 4.4 min (200 atoms, 11 k-points, 9 steps) on 16 vCPUs (AMD EPYC), summing to 8.6 min.", "r²SCAN single point, 5 runs (40 atoms): from 16 s (30 k-points) to 46 s (12 k-points, cell with vacuum) on 4 vCPUs (AMD EPYC), summing to 2.4 min.", "r²SCAN single point, 12 runs: from 10 s (80 atoms, 4 k-points, cell with vacuum) to 24 min (200 atoms, 32 k-points, cell with vacuum) on 16 vCPUs (AMD EPYC), summing to 49 min.", "r²SCAN single point with band energies, 2 runs (cell with vacuum): 1.9 min (120 atoms, 12 k-points, bands at 23 k-points) and 8.7 min (200 atoms, 32 k-points, bands at 16 k-points) on 16 vCPUs (AMD EPYC).", "r²SCAN single point with band energies, 2 runs (40 atoms, bands at 1 k-point): 16 s (12 k-points) and 21 s (20 k-points) on 4 vCPUs (AMD EPYC).", "HSE06 single point with band energies (40 atoms, 12 k-points, bands at 1 k-point): 18 s on 16 vCPUs (AMD EPYC).", "HSE06 single point, 2 runs (cell with vacuum): 67 s (80 atoms, 4 k-points) and 8.0 min (120 atoms, 6 k-points) on 16 vCPUs (AMD EPYC).", "Together these used 27 vCPU-hours.", "These runs were for 5 cuts of its faces together."]}}